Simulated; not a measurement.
{"formula": "La2Ga3Si", "space_group": "Pmm2", "property": "relaxed structure and formation energy", "method": {"name": "r²SCAN", "program": "dft", "known_error": "On alloys and other crystals with few anions or none in our tests, it missed measured formation enthalpies by 0.05 eV per atom and volumes by 1.5% on average. Its competing phases and elements may have used one too. Put on one zero, their energies agreed within 0.13 meV per atom in nine of ten, but about one magnetic run in fifty ended in another state."}, "notes": ["A learned potential took the relaxation's first steps, and DFT finished it. No distortion of lower symmetry was looked for, except any that an order of spins or orbitals brings, so the crystal may be unstable against one.", "The hull is built from a list of measured and predicted phases of these elements, in the same method. Most of those were relaxed by a learned potential and then loosely by DFT, which in a few left the potential's cell as it was.", "The states at the Fermi level are averaged over about 0.1 eV.", "A label such as La1 counts that element's sites, in the structure's order.", "The formation energy is relative to double hcp La, α-Ga and diamond Si.", "Our list of phases has no other structure of this formula, so none was compared."], "values": {"formation_energy_eV_per_atom": -0.83, "energy_above_hull_meV_per_atom": 0, "cohesive_energy_eV_per_atom": 4.34, "band_gap_eV": 0.0, "states_at_fermi_level_per_eV_per_atom": 0.38, "unenhanced_sommerfeld_coefficient_mJ_per_K2_per_mol_of_atoms": 0.89, "density_g_per_cm3": 6.16, "volume_Å3_per_atom": 23.15, "magnetic_order": "none", "dimensions_of_bonding": 3, "is_polar": true, "nearest_neighbours_Å": {"Ga–Si": 2.42, "Ga–Ga": 2.43, "La–Ga": 3.3, "La–Si": 3.3}, "neighbours": {"La1": "8 Ga (2 at 3.30, 2 at 3.32 and 4 at 3.33 Å) and 4 Si at 3.30 Å", "La2": "2 Si at 3.30 Å and 10 Ga (4 at 3.30 and 6 at 3.34 Å)", "Ga1": "2 Si at 2.45 Å, 1 Ga at 2.45 Å and 6 La at 3.30 Å", "Ga2": "3 Ga (2 at 2.43 and 1 at 2.45 Å) and 6 La (2 at 3.32 and 4 at 3.34 Å)", "Ga3": "1 Si at 2.42 Å, 2 Ga at 2.43 Å and 6 La (4 at 3.33 and 2 at 3.34 Å)", "Si": "3 Ga (1 at 2.42 and 2 at 2.45 Å) and 6 La at 3.30 Å"}, "lowest_mixture_of_other_formulas": [{"formula": "La3Ga4Si2", "space_group": "C2/m", "share_of_atoms": 0.75, "formation_energy_eV_per_atom": -0.827, "structure_is_from": "Alexandria"}, {"formula": "LaGa2", "space_group": "P6/mmm", "share_of_atoms": 0.25, "formation_energy_eV_per_atom": -0.819, "structure_is_from": "the Materials Project"}], "energy_above_that_mixture_meV_per_atom": -5}, "structure": {"cell": {"a": 4.227, "b": 4.492, "c": 7.317}, "sites": [["La", "1a", 0, 0, 0], ["La", "1c", 0.5, 0, 0.4914], ["Ga", "1b", 0, 0.5, 0.3296], ["Ga", "1b", 0, 0.5, 0.6649], ["Ga", "1d", 0.5, 0.5, 0.8295], ["Si", "1d", 0.5, 0.5, 0.1606]], "relaxed_in": "r²SCAN", "before_relaxation": {"source": "a calculated one from the Alexandria database", "space_group": "Pmm2", "cell": {"a": 4.26, "b": 4.435, "c": 7.376}, "sites": [["La", "1a", 0, 0, 0], ["La", "1c", 0.5, 0, 0.4881], ["Ga", "1b", 0, 0.5, 0.328], ["Ga", "1b", 0, 0.5, 0.6634], ["Ga", "1d", 0.5, 0.5, 0.8284], ["Si", "1d", 0.5, 0.5, 0.159]]}}, "notes_on_the_results": {"notes": ["The relaxed crystal is itself among the listed phases, one from Alexandria.", "No lower state came from starting with parallel spins."]}, "run_times": {"relaxation_and_ground_state": ["The learned potential PET-MAD, first guess at the structure, which DFT may not use (6 atoms): 9 s on 4 vCPUs (Intel Xeon).", "r²SCAN single point, 5 runs (6 atoms): from 11 s (224 k-points, light settings) to 35 s (630 k-points) on 4 vCPUs (AMD EPYC), summing to 1.8 min.", "r²SCAN relaxation (6 atoms, 280 k-points, 5 steps): 22 s on 4 vCPUs (AMD EPYC).", "r²SCAN single point with band energies (6 atoms, 336 k-points, bands at 290 k-points): 11 s on 16 vCPUs (AMD EPYC).", "Together these used 12 vCPU-minutes."]}}